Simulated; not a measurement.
{"series": "added X (15.0 per nm², or 1 for each (1×1) cell of the unreconstructed face), on bare Pt(111)", "what_changes": "the halogen X", "about": "These values are gathered from the members' own records, and the series may have further members that aren't given here. A pair of members is compared in the methods that have both. The methods disagree on it if two put it in opposite orders, each by more than any stated margin, and it's otherwise too close to tell if one is within that margin. Signs are counted likewise. A percentage is null where the mean size is within the margin. Agreement between methods doesn't show that they're right.", "quantities": [{"quantity": "the mean energy of 1/2 X₂(g) → X(surface), in eV", "methods_and_checks": ["r²SCAN+rVV10, on the lowest structures that a search on learned potentials and DFT's relaxations found. A mean or a change counts from the starting surface. RPBE and rev-vdW-DF2 are single points on the r²SCAN+rVV10 structures and lattice, and of those only rev-vdW-DF2 has dispersion. The cell keeps the untreated lattice, so a modified layer can be strained. Energies have no zero-point, thermal or spin–orbit terms, and none is a barrier. Against measurements, r²SCAN+rVV10 overbound atoms on metals by a mean 12% of their bonds (28% for halogens), where RPBE erred by 5%, and its shifts of levels were off by 38%. Both missed our marks."], "members": [{"member": "Cl", "note": "Back bonds broken in the cell: 17. Added atoms that lie beneath a neighbour: 5. Atoms other than H, N, O, S and halogens that lie over 1.2 Å from the starting places that they best match: 2 Pt (up to 5.1 Å; 2 lifted by over 1.5 Å, and at most 3.7). Its own record lists a doubt.", "r²SCAN+rVV10": -1.17, "RPBE": -0.56, "rev-vdW-DF2": -1.0}, {"member": "Br", "note": "Back bonds broken in the cell: 18. Added atoms that lie beneath a neighbour: 5. Atoms other than H, N, O, S and halogens that lie over 1.2 Å from the starting places that they best match: 2 Pt (up to 5.6 Å; 2 lifted by over 1.5 Å, and at most 3.9). Its own record lists a doubt.", "r²SCAN+rVV10": -1.07, "RPBE": -0.45, "rev-vdW-DF2": -0.91}], "agreement": {"margin": 0.03, "all methods": {"on_each_member's_sign": {"agree": 2, "disagree": 0}, "on_each_pair's_order": {"agree": 1, "disagree": 0}}, "RPBE against r²SCAN+rVV10": {"on_each_member's_sign": {"agree": 2, "disagree": 0}, "on_each_pair's_order": {"agree": 1, "disagree": 0}, "mean_difference": 0.615, "mean_absolute_difference_as_percent_of_the_mean_size": 54.9, "mean_absolute_difference_in_changes_between_members_as_percent_of_their_mean_size": 10.0}, "rev-vdW-DF2 against r²SCAN+rVV10": {"on_each_member's_sign": {"agree": 2, "disagree": 0}, "on_each_pair's_order": {"agree": 1, "disagree": 0}, "mean_difference": 0.165, "mean_absolute_difference_as_percent_of_the_mean_size": 14.7, "mean_absolute_difference_in_changes_between_members_as_percent_of_their_mean_size": 10.0}}}, {"quantity": "the change of the work function, in eV", "methods_and_checks": ["r²SCAN+rVV10, on the lowest structures that a search on learned potentials and DFT's relaxations found. A mean or a change counts from the starting surface. RPBE and rev-vdW-DF2 are single points on the r²SCAN+rVV10 structures and lattice, and of those only rev-vdW-DF2 has dispersion. The cell keeps the untreated lattice, so a modified layer can be strained. Energies have no zero-point, thermal or spin–orbit terms, and none is a barrier. Against measurements, r²SCAN+rVV10 overbound atoms on metals by a mean 12% of their bonds (28% for halogens), where RPBE erred by 5%, and its shifts of levels were off by 38%. Both missed our marks. A rebuilt layer's shift of levels depends on the structure that its search ended in, which all the methods share. In 76 such layers a second search moved it by a mean 22% (0.24 eV) in r²SCAN+rVV10, and by up to 2 eV, with a change of sign. It moved 78 plain overlayers' shifts by a mean 4%, and seven of those by 0.05 to 0.5 eV."], "members": [{"member": "Cl", "note": "Its own record lists a doubt.", "r²SCAN+rVV10": 1.31, "RPBE": 1.27, "rev-vdW-DF2": 1.08}, {"member": "Br", "note": "Its own record lists a doubt.", "r²SCAN+rVV10": 0.53, "RPBE": 0.54, "rev-vdW-DF2": 0.36}], "agreement": {"margin": 0.03, "all methods": {"on_each_member's_sign": {"agree": 2, "disagree": 0}, "on_each_pair's_order": {"agree": 1, "disagree": 0}}, "RPBE against r²SCAN+rVV10": {"on_each_member's_sign": {"agree": 2, "disagree": 0}, "on_each_pair's_order": {"agree": 1, "disagree": 0}, "mean_difference": -0.015, "mean_absolute_difference_as_percent_of_the_mean_size": 2.7, "mean_absolute_difference_in_changes_between_members_as_percent_of_their_mean_size": 6.4}, "rev-vdW-DF2 against r²SCAN+rVV10": {"on_each_member's_sign": {"agree": 2, "disagree": 0}, "on_each_pair's_order": {"agree": 1, "disagree": 0}, "mean_difference": -0.2, "mean_absolute_difference_as_percent_of_the_mean_size": 21.7, "mean_absolute_difference_in_changes_between_members_as_percent_of_their_mean_size": 7.7}}}, {"quantity": "the energy to take off PtX₂(g), in eV", "methods_and_checks": ["r²SCAN+rVV10. Each value is one local removal from the lowest structure that a search found, with ligands from within 5 Å. What stays behind was only relaxed, so a value is an upper bound, and can jump by several eV between members with the atom that was within reach and how well its hole heals. All the methods share those structures, so their agreement doesn't make such a jump a trend in etching. None has been checked against a measurement. RPBE and rev-vdW-DF2 are single points on the r²SCAN+rVV10 structures and lattice, and of those only rev-vdW-DF2 has dispersion. The cell keeps the untreated lattice, so a modified layer can be strained. Energies have no zero-point, thermal or spin–orbit terms, and none is a barrier."], "members": [{"member": "Cl", "note": "Bonds cut: 3 Pt–Cl. It had 2 of its 2 ligands already. Its own record lists a doubt.", "r²SCAN+rVV10": 2.74, "RPBE": 0.63, "rev-vdW-DF2": 2.46}, {"member": "Br", "note": "Bonds cut: 4 Pt–Br. It had 2 of its 2 ligands already. Its own record lists a doubt.", "r²SCAN+rVV10": 2.54, "RPBE": 0.78, "rev-vdW-DF2": 2.4}], "agreement": {"margin": 0.03, "all methods": {"on_each_member's_sign": {"agree": 2, "disagree": 0}, "on_each_pair's_order": {"agree": 0, "disagree": 1}}, "RPBE against r²SCAN+rVV10": {"on_each_member's_sign": {"agree": 2, "disagree": 0}, "on_each_pair's_order": {"agree": 0, "disagree": 1}, "mean_difference": -1.94, "mean_absolute_difference_as_percent_of_the_mean_size": 73.3, "mean_absolute_difference_in_changes_between_members_as_percent_of_their_mean_size": 175.0}, "rev-vdW-DF2 against r²SCAN+rVV10": {"on_each_member's_sign": {"agree": 2, "disagree": 0}, "on_each_pair's_order": {"agree": 1, "disagree": 0}, "mean_difference": -0.21, "mean_absolute_difference_as_percent_of_the_mean_size": 8.0, "mean_absolute_difference_in_changes_between_members_as_percent_of_their_mean_size": 70.0}}}, {"quantity": "the energy to take off PtX₄(g), in eV", "methods_and_checks": ["r²SCAN+rVV10. Each value is one local removal from the lowest structure that a search found, with ligands from within 5 Å. What stays behind was only relaxed, so a value is an upper bound, and can jump by several eV between members with the atom that was within reach and how well its hole heals. All the methods share those structures, so their agreement doesn't make such a jump a trend in etching. None has been checked against a measurement. RPBE and rev-vdW-DF2 are single points on the r²SCAN+rVV10 structures and lattice, and of those only rev-vdW-DF2 has dispersion. The cell keeps the untreated lattice, so a modified layer can be strained. Energies have no zero-point, thermal or spin–orbit terms, and none is a barrier."], "members": [{"member": "Cl", "note": "Bonds cut: 4 Pt–Cl. It had 4 of its 4 ligands already. Its own record lists a doubt.", "r²SCAN+rVV10": 2.08, "RPBE": 0.26, "rev-vdW-DF2": 1.82}, {"member": "Br", "note": "Bonds cut: 4 Pt–Br. It had 4 of its 4 ligands already. Its own record lists a doubt.", "r²SCAN+rVV10": 3.2, "RPBE": 0.47, "rev-vdW-DF2": 2.81}], "agreement": {"margin": 0.03, "all methods": {"on_each_member's_sign": {"agree": 2, "disagree": 0}, "on_each_pair's_order": {"agree": 1, "disagree": 0}}, "RPBE against r²SCAN+rVV10": {"on_each_member's_sign": {"agree": 2, "disagree": 0}, "on_each_pair's_order": {"agree": 1, "disagree": 0}, "mean_difference": -2.28, "mean_absolute_difference_as_percent_of_the_mean_size": 86.2, "mean_absolute_difference_in_changes_between_members_as_percent_of_their_mean_size": 81.3}, "rev-vdW-DF2 against r²SCAN+rVV10": {"on_each_member's_sign": {"agree": 2, "disagree": 0}, "on_each_pair's_order": {"agree": 1, "disagree": 0}, "mean_difference": -0.325, "mean_absolute_difference_as_percent_of_the_mean_size": 12.3, "mean_absolute_difference_in_changes_between_members_as_percent_of_their_mean_size": 11.6}}}]}